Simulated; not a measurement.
{"formula": "HgSnI2", "space_group": "R3m", "property": "Bader charges", "method": {"name": "r²SCAN+rVV10, with Bader's analysis of the density", "program": "our DFT code", "known_error": "In our tests on over 100 crystals, our DFT code's and VASP's mean charges of an element differed by 0.01 e in the median, and by about 0.3 e at most, in perchlorates, where our DFT code's match a calculation with all the electrons."}, "notes": ["A Bader charge is not an oxidation state: in a salt it's usually smaller, and in an alloy it also counts how the atoms share the space.", "Our own script averages the atoms' charges, and gives any maximum of the density on a bond between two like atoms of a non-metal or metalloid to those atoms.", "The values leave out spin–orbit coupling.", "The remaining notes are on the crystal's structure and ground state.", "The gap of a halide in r²SCAN+rVV10 is typically 25 to 35% too narrow, by our tests.", "With spin–orbit coupling a gap in r²SCAN+rVV10 is usually too narrow, so it needn't be nearer the real one than the gap without."], "caution": "The crystal's structure or ground state is in some doubt; see the notes after the results.", "structure": {"cell": {"a": 4.398, "c": 28.74}, "sites": [["Hg", "3a", 0, 0, 0], ["Sn", "3a", 0, 0, 0.1669], ["I", "3a", 0, 0, 0.5666], ["I", "3a", 0, 0, 0.7672]], "relaxed_in": "r²SCAN+rVV10", "starting_structure": "a calculated one from the Alexandria database"}, "values": {"mean_charges_e": {"Hg": -0.01, "Sn": 0.94, "I": -0.47}, "mean_basin_volumes_Å3": {"Hg": 45.3, "Sn": 24.9, "I": 45.1}}, "ground_state": {"method": "r²SCAN+rVV10", "program": "our DFT code", "energy_above_hull_meV_per_atom": 94, "magnetic_order": "none"}, "notes_on_the_results": {"notes": ["The remaining notes are on the crystal's structure and ground state.", "The crystal's strongest bonds, judged by their lengths, formed layers before its relaxation, and now form a three-dimensional network."]}, "run_times": {"this_property": ["Our DFT code, r²SCAN+rVV10 single point with Bader charges (4 atoms, 338 k-points): 27 s on 4 vCPUs (Intel Xeon)."]}}